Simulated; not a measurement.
{"formula": "La2IrZn5", "space_group": "Cmcm", "property": "electric field gradients and quadrupole couplings", "method": {"name": "r²SCAN", "program": "dft", "known_error": "These runs use's own PAW data, which differ from the ground state's."}, "notes": ["The gradients are for atoms at rest. Vzz is the tensor's principal value of largest size. A coupling is the size of eQVzz/h, for the isotope's tabulated quadrupole moment Q (Stone, IAEA, INDC(NDS)-0833, 2021). A site's number counts its element's sites in the structure's order.", "Spin–orbit coupling is left out, which can move the gradients at and beside Ir. In our tests it moved some heavy elements' by next to nothing, and Bi's in Bi₂Se₃ by over half."], "caution": "Some of these results are doubtful; see the notes after them.", "values": {"sites": {"La1": {"Vzz_1e21_V_per_m2": 4.36, "asymmetry": 0.98, "isotope": "139La", "quadrupole_coupling_size_MHz": 21.7, "highest_NQR_line_MHz": 4.17}, "La2": {"Vzz_1e21_V_per_m2": -12.3, "asymmetry": 0.44, "isotope": "139La", "quadrupole_coupling_size_MHz": 61.4, "highest_NQR_line_MHz": 12.9}, "Ir": {"Vzz_1e21_V_per_m2": 29.4, "asymmetry": 0.05, "Vzz_axis": "along a", "isotope": "191Ir", "quadrupole_coupling_size_MHz": 579, "highest_NQR_line_MHz": 290}, "Zn1": {"Vzz_1e21_V_per_m2": 4.8, "asymmetry": 0.53, "isotope": "67Zn", "quadrupole_coupling_size_MHz": 14.2, "highest_NQR_line_MHz": 4.05}, "Zn2": {"Vzz_1e21_V_per_m2": 4.14, "asymmetry": 0.72, "isotope": "67Zn", "quadrupole_coupling_size_MHz": 12.2, "highest_NQR_line_MHz": 3.38}, "Zn3": {"Vzz_1e21_V_per_m2": 3.86, "asymmetry": 0.63, "isotope": "67Zn", "quadrupole_coupling_size_MHz": 11.4, "highest_NQR_line_MHz": 3.21}}}, "structure": {"cell": {"a": 4.317, "b": 16.395, "c": 9.034}, "sites": [["La", "4a", 0, 0, 0], ["La", "4c", 0, 0.1881, 0.25], ["Ir", "4c", 0, 0.5572, 0.25], ["Zn", "4c", 0, 0.4016, 0.25], ["Zn", "8f", 0, 0.1898, 0.6119], ["Zn", "8f", 0, 0.3483, 0.5143]], "relaxed_in": "r²SCAN", "starting_structure": "a calculated one from the Alexandria database"}, "ground_state": {"method": "r²SCAN", "program": "dft", "energy_above_hull_meV_per_atom": 54, "magnetic_order": "none"}, "notes_on_the_results": {"notes": ["By Löwdin's projections in the DFT code, Ir's d orbitals hold 8.31 electrons, and dxy + dx²−y² − (dxz + dyz)/2 − dz² is −0.02, with z along the axis of Vzz. These counts move charge from anions to cations, so they compare only between sites with like neighbours, and to about 0.03 electron. A positive imbalance makes Vzz more positive, but uneven p orbitals, which aren't counted, often outweigh it.", "The gradient at Ir is less sure than the known error says.", "At La1, La2, Zn1, Zn2 and Zn3, a coarser mesh of k-points may change the gradient by up to a quarter, or by 0.04 × 10²¹ V/m² where it is small.", "Where the asymmetry is near 1, Vzz's sign and axis say little."]}, "run_times": {"this_property": ["r²SCAN single point with electric field gradients (16 atoms, 600 k-points): 86 s on 4 vCPUs (Intel Xeon).", "r²SCAN single point with electric field gradients on a coarser k-mesh as a check (16 atoms, 270 k-points): 58 s on 4 vCPUs (Intel Xeon).", "r²SCAN single point (16 atoms, 270 k-points): 38 s on 16 vCPUs (Intel Xeon).", "Together these used 20 vCPU-minutes."]}}